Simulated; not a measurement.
{"formula": "LaV2Ge2", "space_group": "I4/mmm", "property": "orbital make-up of the electronic states", "method": {"name": "r²SCAN, with Löwdin's projections of the states", "program": "our DFT code", "known_error": "In our tests on 61 crystals, our DFT code and VASP agreed within 0.05 eV on a centre and 1 point on a share nine times in ten, but another choice of orbitals often changes a share by 10 to 60% of itself, and typically moves a centre by 0.1 eV, or by 0.3 for an early metal's d and 0.7 for a metal's p."}, "notes": ["Our DFT code projects the states on free atoms' orbitals, made orthogonal by Löwdin's method, and our own script averages over energy, so counts and shares are approximate.", "A shell's centre is the mean energy of the middle 80% of its filled states, over all its element's atoms, and its marks are the means around their 10% and 90% points. Its count includes its share of the bonds, so a formally empty shell has one too.", "Energies are from the Fermi level, and states are counted down to −12 eV, or −17 for La 5d, V 3d, Ge 4s and Ge 4p. A shell may have gaps between its marks, so its centre is a mean and needn't be a level. Weight in a distant band can pull a mark far out, and the centre too.", "Densities of states are of both spins, and are converged to about 5%, except beside narrow peaks and in dips. Those at the Fermi level are averaged over about 0.1 eV, so beside a steep edge they take in its tail.", "The rest of the states lies in shells that aren't named, such as most elements' outer s, or in no orbital, as between the atoms. Most metals' empty p shells aren't projected on, so their neighbours' counts and shares take in part of that weight.", "The d shell of La is wide enough to take in part of the neighbours' states, so its weight in the filled states and at the Fermi level can be too high.", "The f shell of La is empty in the free atom, so its count is mixed in from other states, and its weight in the filled states and at the Fermi level depends much on the projection."], "caution": "The crystal's structure or ground state is in some doubt; see the notes after the results.", "values": {"filled_shells": {"La 5d": {"electrons_per_atom": 2.2, "centre_eV": -2.51, "lower_mark_eV": -8.1, "upper_mark_eV": -0.5}, "La 4f": {"electrons_per_atom": 0.2, "centre_eV": -1.71, "lower_mark_eV": -5.2, "upper_mark_eV": -0.4}, "V 3d": {"electrons_per_atom": 3.9, "centre_eV": -1.41, "lower_mark_eV": -3.4, "upper_mark_eV": -0.4}, "Ge 4s": {"electrons_per_atom": 1.3, "centre_eV": -8.77, "lower_mark_eV": -9.8, "upper_mark_eV": -6.5}, "Ge 4p": {"electrons_per_atom": 3.1, "centre_eV": -2.66, "lower_mark_eV": -5.1, "upper_mark_eV": -1.1}}, "states_at_the_fermi_level_per_eV_per_atom": 0.6, "mean_states_per_eV_per_atom_in_ranges_from_the_fermi_level": {"−1.5 to 0 eV": 0.87, "−0.3 to 0 eV": 0.41, "0 to 0.3 eV": 0.71, "0 to 1.5 eV": 0.78}, "shares_at_the_fermi_level_percent": {"V 3d": 63, "La 5d": 25, "Ge 4p": 6, "La 4f": 1, "the rest": 4}, "states_at_the_fermi_level_per_eV_per_atom_of_its_element": {"La 5d": 0.76, "La 4f": 0.043, "V 3d": 0.95, "Ge 4s": 0.005, "Ge 4p": 0.09}}, "structure": {"cell": {"a": 4.073, "c": 11.693}, "sites": [["La", "2a", 0, 0, 0], ["V", "4d", 0, 0.5, 0.25], ["Ge", "4e", 0, 0, 0.3843]], "relaxed_in": "r²SCAN", "starting_structure": "a calculated one from the Alexandria database"}, "ground_state": {"method": "r²SCAN", "program": "our DFT code", "energy_above_hull_meV_per_atom": 51, "magnetic_order": "antiferromagnetic"}, "notes_on_the_results": {"notes": ["Within 1.5 eV of the Fermi level the density of states, per eV and atom and averaged over about 0.1 eV, is highest (1.56) at −0.65 eV. It stays above half of that from −1.03 to −0.43 eV. Within 1.5 eV of the Fermi level it is lowest (0.33) at −0.25 eV.", "The remaining notes are on the crystal's structure and ground state.", "Only some starts reach its moments, and DFT often gives such a metal moments that the real one lacks, so this one's may not be real."]}, "run_times": {"this_property": ["Our DFT code, r²SCAN single point with density of states (5 atoms, 9×9×9 k-mesh, 17×17×17 k-mesh for the density of states, spin-polarised): 44 s on 16 vCPUs (AMD EPYC)."]}}